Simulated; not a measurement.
{"fragment": "CH3NH", "formula": "CH4N", "face": "Rh(111)", "about": "Part of a network of reactions for the thermal atomic layer deposition of Rh on itself. The slab was cut from the crystal at rev-vdW-DF2's lattice (a = 3.811 Å), and is 6.6 Å thick, with its lowest 50% of atoms held. In rev-vdW-DF2's tests of this slab with Cl, CO and an adatom, a finer k-mesh than the energies' moved an energy of adsorption by up to 0.01 eV (0.6%), a wider cell (where the site was the same) by 0.04 eV (2.1%), and more held layers by 0.06 eV (3.0%), where the percentages are of those energies' mean size. The clean slab has no moment in rev-vdW-DF2, but r²SCAN+rVV10 has a magnetic state that is 3 meV an atom lower, which isn't used.", "method": "Plane-wave PAW DFT. rev-vdW-DF2 made the structures and vibrations, from starts that learned potentials proposed, and r²SCAN+rVV10, optB88-vdW and RPBE are single points on those structures. optB88-vdW is close kin to rev-vdW-DF2, so their agreement shows little, and RPBE has no dispersion, so it binds large fragments too weakly. A star marks what is adsorbed. Each fragment is alone in its cell on a clean face, where a film that grows is crowded and rough. Energies are electronic, with no zero-point energy unless they say so. The slab is Rh64, with its lowest 32 atoms held, in a cell of 1.01 nm² by 22.5 Å, with a dipole correction. Its k-mesh is 2×2 shifted for structures and 3×3 shifted for energies, which are extrapolated from a Gaussian smearing of 0.2 eV. Each energy had a search for lower electronic states. rev-vdW-DF2's also tested for a magnet, and the other methods have spin only where it found one. Free molecules and solids were relaxed in rev-vdW-DF2 too, in cells and meshes of their own, and each method has one cutoff for them and the slab. Atoms count as bonded within 1.22 times the sum of their covalent radii plus 0.1 Å, and hollows of different stacking aren't told apart. Wavenumbers are with the slab held still, so by the reduced mass the stretch of a bond to one of its atoms is too low, by up to about half where that atom is much the lighter.", "search": "The learned potential PET-MAD relaxed 40 starts, which were made by docking it at random sites. It then tried 16 changes to the lowest. Another learned potential relaxed 96 more starts. DFT relaxed 2 of the proposed structures.", "known_errors": ["Against 9 binding energies of H, O and small molecules on Ru, Rh and Ir, derived from measurements, the mean absolute error was 0.33 eV (29% of the mean size) in rev-vdW-DF2, 0.49 (43%) in r²SCAN+rVV10, 0.33 (29%) in optB88-vdW and 0.29 (25%) in RPBE. In rev-vdW-DF2, all of them were too strong. RPBE's error is mostly that of NH₃ and two alkanes, which it binds too weakly or not at all. In rev-vdW-DF2, 7 differences between them of over 0.2 eV (0.61 on average) were 25% off, and 100% had the right sign. So rev-vdW-DF2 missed our pass mark (0.2 eV and 25%, with differences under 50% off and 85% right in sign). Trends between faces are barely tested. No measured case had a halogen, a precursor or a large ligand, or was on Mo or a compound.", "A random 75 early fragments were searched again, about three times as hard and from another seed. In rev-vdW-DF2 that found a state over 0.1 eV lower (3% of a mean formation energy) in 6 of them, by at most 0.8 eV. The larger ones among them had had about 50 to 65 starts on PET-MAD, where later ones have 112."], "first_starts_that_became_something_else_on_PET-MAD": {"CH2NH* + H*": 1}, "formation_energy_eV": {"reaction": "CH4(g) + NH3(g) → CH3NH* + 1.5 H2(g)", "rev-vdW-DF2": 0.33, "r²SCAN+rVV10": 0.32, "optB88-vdW": 0.3, "RPBE": 1.23, "range": "0.93 eV, 171% of their mean size (0.03 eV without RPBE)", "signs": "agree"}, "in_rev-vdW-DF2": {"bonded": "N to 2 Rh", "bonds_to_the_slab_Å": {"N5–Rh(s)": [2.07, 2.07]}, "own_bonds_Å": {"C1–H2": 1.1, "C1–H3": 1.1, "C1–H4": 1.1, "C1–N5": 1.47, "N5–H6": 1.03}, "bader_charge_e": -0.18, "bader_charges_e": {"C1": 0.32, "H2": 0.03, "H3": 0.03, "H4": 0.01, "N5": -0.92, "H6": 0.36}, "work_function_eV": {"clean": 5.43, "with_it": 4.74}, "d_band_centre_of_the_bonded_atoms_when_clean_eV": -1.77, "largest_move_of_a_slab_atom_Å": 0.12, "wavenumbers_cm-1": "98 133 185 263 348 434 747 1002 1023 1065 1309 1382 1389 1420 2863 2945 2982 3310", "structure_Å": "C1 0.00 0.00 2.76; H2 -0.90 -0.10 3.38; H3 0.90 -0.10 3.38; H4 0.00 1.01 2.31; N5 0.00 -1.03 1.70; H6 0.00 -1.95 2.15; Rh(s) -1.33 -0.98 0.12; Rh(s) 1.33 -0.98 0.12"}, "run_times": ["a search for a fragment's poses with the learned potential PET-MAD (70 atoms): 172 s on 16 vCPUs (AMD EPYC).", "relaxations with a learned potential, and not DFT (70 atoms): 15 s on one shared H100.", "rev-vdW-DF2 relaxation of a slab, 3 runs (64 to 70 atoms): 27 to 133 s each on 16 vCPUs (AMD EPYC).", "rev-vdW-DF2 single point on a slab, with a search for lower electronic states, 3 runs (64 to 70 atoms): 21 to 370 s each on 16 vCPUs (AMD EPYC).", "r²SCAN+rVV10 single point on a slab, with a search for lower electronic states, 2 runs (64 to 70 atoms): 103 to 192 s each on 16 vCPUs (AMD EPYC).", "optB88-vdW single point on a slab, with a search for lower electronic states, 2 runs (64 to 70 atoms): 43 to 97 s each on 16 vCPUs (AMD EPYC).", "RPBE single point on a slab, with a search for lower electronic states, 2 runs (64 to 70 atoms): 26 to 55 s each on 16 vCPUs (AMD EPYC).", "rev-vdW-DF2 force constants of an adsorbate by finite differences in the DFT code (70 atoms): 662 s on 16 vCPUs (AMD EPYC)."]}